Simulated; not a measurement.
{"formula": "BaMoO4", "space_group": "I4_1/amd", "property": "surface energy and band edges", "of": {"face": "(1 0 0)", "termination": "O, with BaMoO2 at 1.40 Å beneath it as cut"}, "method": {"name": "r²SCAN on a slab, with HSE06 for the band edges that are marked so", "program": "dft", "known_error": "In our tests on ten faces, ionisation energies were on average 0.4 eV off in HSE06 and 0.8 in r²SCAN, and up to 1.1 and 1.7 too low (MgO), and seven faces' affinities 0.3 and 0.4 eV off on average, and up to 0.9 and 1.2; the surface energy is untested."}, "notes": ["The band edges are the crystal's own, and leave out the face's states in the gap.", "The cut breaks 7.0 Ba–O (2.71 Å) bonds per nm², for the two new faces together.", "The slab is bare and stoichiometric. A learned potential (PET-OMat) chose its cut and starting positions, from which r²SCAN relaxed it, with its middle held. A reconstruction may have been missed.", "The remaining notes are on the crystal's structure and ground state.", "In a wide-gap oxide of Ti, V, Nb, Ta, Mo or W, the gap in r²SCAN is typically 0 to 15% below the measured edge of absorption, by our tests."], "caution": "The crystal's structure or ground state is in some doubt; see the notes after the results.", "structure": {"origin_choice": 2, "cell": {"a": 8.018, "c": 7.14}, "sites": [["Ba", "4a", 0, 0.75, 0.125], ["Mo", "4b", 0, 0.25, 0.375], ["O", "16h", 0, 0.076, 0.2227]], "relaxed_in": "r²SCAN", "starting_structure": "a calculated one from the Open Quantum Materials Database", "slab": {"atoms": 60, "thickness_A": 20.0, "surface_cell": {"a": 7.14, "b": 8.02, "gamma": 90.0}}}, "values": {"surface_energy_J_per_m2": 0.29, "ionisation_energy_eV": 7.68, "electron_affinity_eV": 3.32, "ionisation_energy_hse06_eV": 8.44, "electron_affinity_hse06_eV": 3.01, "gap_at_face_eV": 4.09, "filled_surface_states_above_valence_top_eV": 0.27, "tensile_surface_stress_averaged_over_directions_N_per_m": 0.4, "outer_atoms_move_out_from_slab_middle_A": {"O": -0.08}}, "ground_state": {"method": "r²SCAN", "program": "dft", "energy_above_hull_meV_per_atom": 35, "magnetic_order": "none"}, "notes_on_the_results": {"notes": ["The remaining notes are on the crystal's structure and ground state.", "The crystal lies 35 meV per atom above another structure of this formula, a measured one (COD 2300459) in space group I4_1/a."]}, "run_times": {"this_property": ["The learned potential PET-OMat, first guess at the structure, which DFT may not use (12 atoms): 8 s on 4 vCPUs (Intel Xeon).", "The learned potential PET-OMat, screening and relaxations of candidate slabs, 3 runs (at most 128 atoms): from 56 s (1 face) to 9.5 min (14 faces) on 16 vCPUs (AMD EPYC), summing to 13 min.", "r²SCAN relaxation in a fixed cell, 8 runs (cell with vacuum): from 12 s (24 atoms, 9 k-points, 5 steps) to 23 s (60 atoms, 6 k-points, 6 steps) on 16 vCPUs (AMD EPYC), summing to 2.2 min.", "r²SCAN single point, 13 runs: from 10 s (12 atoms, 54 k-points) to 41 s (36 atoms, 9 k-points, cell with vacuum) on 4 vCPUs (AMD EPYC), summing to 4.8 min.", "r²SCAN single point, 2 runs (9 k-points, cell with vacuum): 12 s (36 atoms) and 16 s (60 atoms) on 16 vCPUs (AMD EPYC).", "r²SCAN single point with band energies, 4 runs (9 k-points, cell with vacuum): from 21 s (36 atoms, bands at 13 k-points) to 34 s (60 atoms, bands at 16 k-points) on 16 vCPUs (AMD EPYC), summing to 1.7 min.", "r²SCAN single point with band energies (12 atoms, 3×3×3 k-mesh, bands at 1 k-point): 6 s on 4 vCPUs (AMD EPYC).", "HSE06 single point with band energies (12 atoms, 3×3×3 k-mesh, bands at 1 k-point): 7 s on 16 vCPUs (AMD EPYC).", "HSE06 single point, 4 runs (4 k-points, cell with vacuum): from 19 s (24 atoms) to 33 s (36 atoms) on 16 vCPUs (AMD EPYC), summing to 1.7 min.", "Together these used 5.3 vCPU-hours.", "These runs were for 4 cuts of its faces together."]}}